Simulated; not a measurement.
{"formula": "Ti3NbS6", "space_group": "R-3", "property": "magnetic ground state among collinear orders", "method": {"name": "r²SCAN", "program": "dft", "known_error": "On metals with no moment on V to Ni or in an f shell in our tests, it told rightly whether a magnet has a net moment or is an antiferromagnet in 4 of 7, gave moments to 7 of 18 that have no magnetic order, and made weak magnets' moments several times too large. Its competing phases and elements may have used any of our builds. Put on one zero, their energies agreed within 0.13 meV per atom in nine of ten, but about one magnetic run in fifty ended in another state."}, "notes": ["The moments are spins alone, and a site's is that within a sphere whose radius is about 0.4 of its atom's shortest bond.", "A label such as Ti2 counts that element's sites, in the structure's order.", "r²SCAN can give a metal moments that are too large, or that the real one lacks, and can choose the wrong order."], "caution": "Some of these results are doubtful; see the notes after them.", "structure": {"cell": {"a": 5.984, "c": 17.544}, "sites": [["Ti", "3a", 0, 0, 0], ["Ti", "6c", 0, 0, 0.3336], ["Nb", "3b", 0, 0, 0.5], ["S", "18f", 0.0015, 0.3378, 0.5846]], "relaxed_in": "r²SCAN", "starting_structure": "a calculated one from the Open Quantum Materials Database"}, "values": {"magnetic_order": "antiferromagnetic", "kind_of_order_is_decided_in_this_method": false, "net_moment_μB_per_formula_unit": 0.0, "site_moments_μB": {"Ti2": [0.15, -0.15], "Nb": [0.73, -0.73]}, "list_of_orders": [{"order": "parallel spins", "energy_meV_per_magnetic_atom": 0}, {"order": "the ground state's order (spins opposed in none of the Nb–Nb pairs at 5.97 Å and all at 6.84 Å)", "energy_meV_per_magnetic_atom": 3.5}, {"order": "spins opposed in 2/3 of the Nb–Nb pairs at 5.97 Å and 1/3 at 6.84 Å", "energy_meV_per_magnetic_atom": 6.7}, {"order": "spins opposed in 2/3 of the Nb–Nb pairs at 5.97 Å and half at 6.84 Å", "energy_meV_per_magnetic_atom": 8.0}]}, "ground_state": {"method": "r²SCAN", "program": "dft", "energy_above_hull_meV_per_atom": 87}, "notes_on_the_results": {"notes": ["By their coarse meshes of k-points, the list's energies can be several meV off.", "The magnetic order is undecided, since the lowest states are too close to rank with confidence. One of them has a net moment of 1.5 μB per formula unit, and the values are for another. Spins are parallel out to 5.98 Å, and opposed in all of the Nb–Nb pairs at 6.79 Å and in all at 9.05 Å. The spins form alternating (001) layers, 5.8 Å apart.", "This is the lowest state found from eight collinear starts. The list's distances and energies, per Nb, are from rougher runs with fewer k-points, on the structure relaxed from parallel spins. With the two compared states relaxed and with the full k-points, this state lies 1.8 meV per Nb below parallel spins. The list leaves out further states, from +12.3 up."]}}